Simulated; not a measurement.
{"material": "A free film of rutile (P4₂/mnm) GeO2 with (110) faces, 4 layers of cations thick, with its lattice free, bare", "series": ["A free film of rutile (P4₂/mnm) GeO2 with (110) faces, 4 layers of cations thick, bare. What changes is the strain.", "A free film of a compound in the phase rutile (P4₂/mnm) with (110) faces, 4 layers of cations thick, with its lattice free, bare. What changes is the compound."], "method": "Plane-wave PAW DFT in VASP 6.6.1, with static nuclei and a 600 eV cutoff, on a neutral periodic film of Ge8O16 with 14 Å of vacuum and a dipole correction. It was cut from the crystal's r²SCAN+rVV10 structure (indexed on a cell of 4.404, 4.404 and 2.875 Å at 90.0°, 90.0° and 90.0°), with a face of 2.875 × 6.228 Å at 90.0°. Energies are on a 3×3 k-mesh that is shifted off Γ. Levels are on a 6×4 one with Γ, which can miss a band's edge, and so are HSE06's energies, as differences from r²SCAN+rVV10's. One-shot HSE06 is HSE06's energy and levels on r²SCAN+rVV10's orbitals, without self-consistency. There is no vibrational energy, substrate or electrode. It began as the film that was found at that lattice with the help of the learned potential PET-MAD, whose search is in its own record, and r²SCAN+rVV10 then relaxed its atoms and its face's cell, with steps from PET-MAD. Areas are those before that, and its bonds are compared with the crystal's with that strain undone. Every atom was free, with no symmetry. The other functionals' values are single points on that structure and on its crystal's. By our own marks, a film keeps its phase if at most a twentieth of its middle layers' bonds break, as few are new, and as vectors they lie within 0.35 Å of the crystal's on average. A bond that moves by over 1.2 Å counts as broken.", "known_errors": ["r²SCAN+rVV10's bare surface energies, as means over Wulff shapes, against 17 measured on oxides, nearly all by calorimetry on powders: 28% off on average (our mark is 25%), and 7 are too large in size; the changes between them are 79% off (mark 50%), and 37 of 49 go the right way. This missed our marks. The measurements disagree too: monoclinic ZrO2 has 3.45 J/m² by its heat of solution (Radha et al., 2009), and 1.93 by that of adsorbing water (Drazin and Castro, 2015).", "r²SCAN+rVV10's shifts of the outer atoms, against 18 from diffraction on TiO2, Al2O3, MgO and ZnO: 64% off on average (our mark is 40%), and 12 are too large in size; 16 of 18 have the right sign. This missed our marks.", "The crystals' ionisation energies in HSE06, one-shot or self-consistent, against 9 from photoemission on oxides and GaN: 7% off on average (our mark is 10%), and 3 are too large in size; the changes between them are 71% off (mark 50%), and 24 of 27 go the right way. This missed our marks.", "A search with twice the effort, from another seed, found a lower form, by over 0.02 J/m², in 0 of 40 bare films that keep their phase. The largest gain was 0.00 J/m², or 0% of their mean surface energy.", "The records give the forms so found, but a film with no such start may have missed as much.", "In PBEsol, Quantum ESPRESSO's energies for each area differ from VASP's by 1.1% on average, in 82 of our bare films.", "On average over the 15 of our bare GeO2 films that had both, one-shot HSE06 differs from self-consistent HSE06 by 0.5% in the energy for each area, +0.01 eV (+0.1%) in the ionisation energy and -0.02 eV (-0.6%) in the gap."], "thickness_at_the_crystal's_density_nm": 1.25, "r²SCAN+rVV10_phase": "Of the 30 bonds that its middle has as cut, it has broken 0, and it has made 0 new. As vectors they lie 0.09 Å from the crystal's. The coordination there is 5.9. So it keeps its phase.", "energies": {"about": "The film's energy over that of its crystal, for the area of its two faces, so it's their mean.", "surface_energy_J_per_m2": {"r²SCAN+rVV10": 1.378, "r²SCAN": 1.112, "PBEsol": 0.962, "LDA": 1.226, "one-shot HSE06": 0.962, "spread_as_percent_of_the_main_value": 30}, "the_compound's_usual_phase": "rutile (P4₂/mnm)", "the_film's_energy_over_that_phase's_crystal_meV_per_cation": {"r²SCAN+rVV10": 385.0, "r²SCAN": 310.7, "PBEsol": 268.7, "LDA": 342.5, "one-shot HSE06": 268.6}}, "r²SCAN+rVV10_stress": {"principal_strains_percent": [1.02, -1.59], "energy_gained_by_freeing_the_lattice_meV_per_cation": 12.4}, "levels_eV": {"the_top's_vacuum_over_the_bottom's": {"r²SCAN+rVV10": 0.0, "r²SCAN": 0.0, "PBEsol": 0.0, "LDA": 0.0}, "about_the_edges": "Against the vacuum beside each face. The film's own edges are its last filled and first empty levels, wherever in the film they lie. The crystal's edges are those of the bulk, placed by the mean potential at the middle layers' cations, so they leave out surface states and confinement.", "the_film's_own_edges": {"r²SCAN+rVV10": {"top": {"ionisation_energy": 8.34, "electron_affinity": 5.93}, "bottom": {"ionisation_energy": 8.34, "electron_affinity": 5.94}, "gap": 2.4}, "one-shot HSE06": {"top": {"ionisation_energy": 9.22, "electron_affinity": 5.62}, "bottom": {"ionisation_energy": 9.23, "electron_affinity": 5.63}, "gap": 3.6}}, "the_crystal's_edges": {"r²SCAN+rVV10": {"top": {"ionisation_energy": 8.59, "electron_affinity": 6.13}, "bottom": {"ionisation_energy": 8.59, "electron_affinity": 6.13}, "gap": 2.46}, "one-shot HSE06": {"top": {"ionisation_energy": 9.48, "electron_affinity": 5.8}, "bottom": {"ionisation_energy": 9.48, "electron_affinity": 5.81}, "gap": 3.68}}}, "r²SCAN+rVV10_structure": {"about": "Coordinations are Hoppe's effective ones, with their weighted bond lengths. An anion's charge is Bader's, with its hydrogens'. A face's anions are those down to 1.2 Å under its outer layer of cations.", "space_group_within_0.05_A": "Pmma", "its_cut_leaves_two_like_faces": true, "the_crystal": {"coordination": 6.0, "bond_A": 1.887, "bader_charge_e": 2.6, "anions": ["4 O on 3 cations at 1.89 Å, -1.30 e"]}, "layers_of_cations_from_the_top": {"coordination": [5.2, 5.9, 5.9, 5.2], "bond_A": [1.865, 1.883, 1.883, 1.865], "bader_charge_e": [2.52, 2.59, 2.59, 2.52]}, "spacings_between_them_A": [3.146, 3.162, 3.146], "their_changes_from_the_crystal's_percent": [1.0, 1.5, 1.0], "each_face's_anions_and_any_foreign_ones_inside": {"top": ["1 O on 2 cations at 1.78 Å, -1.21 e", "3 O on 3 cations at 1.91 Å, -1.27 e"], "bottom": ["1 O on 2 cations at 1.78 Å, -1.21 e", "3 O on 3 cations at 1.91 Å, -1.27 e"]}, "cell_A": [[2.829, 0.0, 0.0], [0.0, 6.292, 0.0], [0.0, 0.0, 26.0]], "fractional_positions": {"O": "0.9996 0.0013 0.7309; 0.4996 0.6865 0.6858; 0.4997 0.3158 0.6857; 0.9996 0.0012 0.6366; 0.9996 0.5018 0.6048; 0.4996 0.1972 0.5610; 0.4996 0.8061 0.5609; 0.9996 0.5017 0.5112; 0.9996 0.0018 0.4888; 0.4996 0.3061 0.4391; 0.4996 0.6972 0.4390; 0.9996 0.0017 0.3952; 0.9996 0.5013 0.3634; 0.4996 0.8158 0.3142; 0.4996 0.1865 0.3142; 0.9996 0.5012 0.2691", "Ge": "0.4996 0.0009 0.6892; 0.9996 0.5011 0.6744; 0.9996 0.0016 0.5653; 0.4996 0.5016 0.5564; 0.4996 0.0016 0.4436; 0.9996 0.5016 0.4347; 0.9996 0.0011 0.3256; 0.4996 0.5009 0.3108"}}, "run_times": ["a crystal's r²SCAN+rVV10 relaxation in VASP, with steps from PET-MAD (6 atoms): 347 s on 16 vCPUs (AMD EPYC).", "a search of the faces with the learned potential PET-MAD, 2 runs (24 atoms): 70 to 93 s each on 16 vCPUs (Intel Xeon).", "a film's r²SCAN+rVV10 relaxation in VASP, with steps from PET-MAD, 2 runs (24 atoms): 463 to 762 s each on 16 vCPUs (AMD EPYC).", "a film's single points in VASP, in r²SCAN+rVV10, r²SCAN, PBEsol and the LDA, with Bader's charges by critic2 (24 atoms): 616 s on 16 vCPUs (Intel Xeon).", "a film's one-shot HSE06 single point in VASP, after one in r²SCAN+rVV10 (24 atoms): 835 s on 16 vCPUs (AMD EPYC).", "a crystal's single points in VASP, in r²SCAN+rVV10, r²SCAN, PBEsol and the LDA, with Bader's charges by critic2 (6 atoms): 170 s on 8 vCPUs (Intel Xeon).", "a crystal's one-shot HSE06 single point in VASP, after one in r²SCAN+rVV10, 2 runs (6 atoms): 287 to 464 s each on 16 vCPUs (AMD EPYC, Intel Xeon).", "a crystal's single points in VASP, in r²SCAN+rVV10, r²SCAN, PBEsol and the LDA, with Bader's charges by critic2 (6 atoms): 267 s on 16 vCPUs (AMD EPYC)."]}